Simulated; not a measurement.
{"formula": "MgSi16O32", "space_group": "P2/m", "property": "phonon spectrum", "method": {"name": "harmonic phonons by finite displacements in r²SCAN", "program": "The DFT code for the forces and phonopy 4.13 for the interpolation, with our own scripts for the force constants and sums", "known_error": "In our tests of r²SCAN on insulators without moments, the highest optical frequency at Γ, without any longitudinal shift, was typically 1.3% from the measured one (91 crystals) and the entropy at 298 K 1.2% (62), with nine in ten within about 6 and 4%, but one soft polar mode was 30% too low."}, "notes": ["The force constants are from frozen waves at 8 distinct wavevectors, on a superlattice that is at least 16 Å across.", "The LO–TO splitting is from Born charges and ε∞ found by perturbation theory with r²SCAN.", "The sums over the modes are given whether or not the crystal survives to each temperature, and leave out anharmonicity and thermal expansion.", "An instability between the calculated wavevectors could be missed, as could a weak one to a uniform strain.", "The Debye temperature is that of a Debye spectrum with the same mean frequency, and can lie far from the usual one, which rests on the sound waves.", "The dispersion's lines are in the reciprocal axes of the conventional cell, and run from Γ up to the wave that doubles the primitive cell. A point with * is interpolated, which is least sure for the lowest branches, and can make a real mode imaginary. At ζ = 0 the longitudinal modes have their shift for that direction. Only the lowest and the highest modes are listed, and … stands for the rest.", "Wavevectors q are in the reciprocal axes of the conventional cell.", "The remaining notes are on the crystal's structure and ground state.", "The gap in r²SCAN is typically 20 to 30% too narrow, by our tests."], "caution": "Some of these results are doubtful; see the notes after them.", "structure": {"cell": {"a": 9.867, "b": 8.345, "c": 10.042, "beta": 90.14}, "sites": [["Mg", "1a", 0, 0, 0], ["Si", "4o", 0.1383, 0.1877, 0.6545], ["Si", "4o", 0.1558, 0.3127, 0.3689], ["Si", "4o", 0.3451, 0.3128, 0.8671], ["Si", "4o", 0.3637, 0.1878, 0.1556], ["O", "2m", 0.1714, 0, 0.6365], ["O", "2m", 0.3323, 0, 0.1365], ["O", "2n", 0.1258, 0.5, 0.344], ["O", "2n", 0.3748, 0.5, 0.8424], ["O", "4o", 0.0233, 0.2104, 0.3274], ["O", "4o", 0.1899, 0.284, 0.5245], ["O", "4o", 0.2144, 0.2575, 0.7835], ["O", "4o", 0.2833, 0.2561, 0.282], ["O", "4o", 0.3166, 0.284, 0.0237], ["O", "4o", 0.4755, 0.2105, 0.8202]], "relaxed_in": "r²SCAN", "starting_structure": "a calculated one from the Materials Project"}, "values": {"has_imaginary_modes": null, "highest_frequency_cm-1": 1257, "optical_frequencies_at_gamma_cm-1": [33, 40, 44, 45, 54, 61, 65, 73, 74, 80, 85, 93, 97, 122, 126, 136, 138, 147, 156, 161, 170, 189, 197, 198, 204, 204, 217, 221, 222, 222, 234, 234, 234, 237, 241, 256, 280, 284, 289, 290, 294, 301, 303, 304, 312, 313, 317, 319, 328, 329, 338, 345, 347, 351, 353, 353, 371, 379, 380, 383, 383, 387, 389, 394, 396, 400, 405, 408, 408, 426, 426, 430, 433, 439, 439, 443, 449, 451, 472, 492, 496, 524, 533, 538, 547, 574, 591, 607, 614, 617, 617, 675, 696, 699, 718, 773, 774, 776, 784, 785, 786, 787, 788, 794, 794, 800, 805, 805, 810, 812, 815, 844, 1071, 1074, 1077, 1077, 1077, 1078, 1079, 1082, 1083, 1084, 1086, 1090, 1090, 1110, 1110, 1112, 1113, 1158, 1183, 1186, 1191, 1191, 1194, 1198, 1202, 1205, 1205, 1211, 1215, 1223, 1232, 1257], "frequencies_at_zone_boundary_cm-1": {"q = (0, 1/2, 0)": [22, 30, 30, 32, 33, 39, 41, 46, 53, 74, 75, 80, 90, 92, 93, 104, 108, 114, 115, 146, 151, 161, 170, 180, 181, 183, 185, 191, 196, 202, 202, 213, 218, 244, 245, 253, 254, 259, 260, 261, 267, 276, 280, 283, 283, 293, 295, 330, 333, 335, 337, 346, 347, 350, 351, 352, 353, 358, 362, 366, 370, 373, 377, 383, 389, 390, 396, 401, 408, 410, 411, 415, 420, 422, 423, 424, 426, 428, 431, 473, 480, 492, 495, 515, 526, 527, 529, 551, 552, 554, 563, 660, 662, 681, 682, 682, 692, 740, 746, 778, 779, 780, 782, 783, 786, 790, 793, 795, 796, 797, 801, 802, 806, 818, 826, 1076, 1076, 1076, 1078, 1078, 1078, 1080, 1080, 1087, 1088, 1096, 1097, 1098, 1099, 1099, 1100, 1176, 1176, 1186, 1188, 1194, 1197, 1202, 1204, 1205, 1208, 1212, 1213, 1221, 1234, 1244, 1246], "q = (1/2, 1/2, 0)": [25, 29, 52, 56, 57, 75, 76, 77, 85, 88, 89, 94, 94, 96, 101, 117, 117, 120, 122, 134, 137, 152, 155, 164, 167, 169, 170, 186, 186, 199, 199, 206, 208, 216, 217, 265, 265, 270, 271, 272, 272, 283, 283, 297, 297, 300, 300, 324, 326, 336, 336, 346, 347, 350, 351, 352, 352, 359, 362, 362, 364, 371, 373, 386, 386, 389, 392, 397, 401, 401, 401, 404, 408, 426, 426, 429, 433, 434, 441, 490, 490, 492, 493, 510, 514, 517, 520, 554, 561, 562, 563, 671, 675, 675, 678, 706, 710, 712, 716, 782, 783, 784, 785, 787, 789, 791, 791, 791, 795, 795, 799, 806, 810, 813, 815, 1076, 1076, 1076, 1077, 1078, 1078, 1079, 1080, 1093, 1094, 1094, 1094, 1099, 1099, 1099, 1101, 1179, 1180, 1181, 1182, 1196, 1201, 1203, 1205, 1207, 1208, 1211, 1213, 1231, 1236, 1236, 1237], "q = (1/2, 0, 1/2)": [31, 37, 49, 52, 54, 61, 69, 71, 76, 80, 84, 85, 92, 101, 102, 104, 108, 135, 137, 140, 141, 153, 154, 181, 182, 191, 194, 200, 201, 212, 216, 229, 230, 246, 246, 247, 247, 247, 248, 276, 278, 286, 288, 289, 293, 296, 297, 301, 302, 307, 310, 317, 318, 335, 340, 342, 349, 359, 364, 374, 377, 380, 380, 381, 383, 390, 394, 402, 404, 412, 413, 420, 424, 429, 430, 434, 437, 437, 445, 456, 458, 475, 476, 501, 503, 540, 540, 575, 579, 601, 609, 614, 627, 659, 661, 683, 693, 746, 747, 776, 778, 779, 781, 785, 788, 792, 794, 802, 804, 805, 805, 808, 809, 821, 826, 1074, 1074, 1077, 1078, 1078, 1079, 1080, 1081, 1081, 1084, 1086, 1090, 1110, 1110, 1113, 1113, 1168, 1171, 1171, 1175, 1193, 1199, 1201, 1209, 1213, 1216, 1220, 1221, 1222, 1226, 1227, 1237], "q = (0, 1/2, 1/2)": [35, 35, 54, 55, 57, 77, 78, 79, 81, 84, 90, 93, 99, 100, 103, 114, 117, 120, 122, 141, 144, 147, 149, 173, 175, 177, 177, 194, 195, 198, 199, 200, 201, 206, 208, 260, 261, 266, 266, 275, 276, 277, 279, 295, 295, 303, 304, 333, 333, 333, 334, 339, 341, 345, 351, 352, 352, 359, 363, 365, 367, 368, 370, 378, 380, 394, 394, 399, 400, 409, 409, 412, 414, 418, 424, 431, 435, 436, 439, 490, 491, 492, 493, 511, 511, 517, 520, 558, 560, 560, 567, 669, 671, 676, 681, 709, 709, 711, 711, 782, 784, 784, 787, 788, 790, 791, 792, 794, 794, 796, 798, 804, 809, 811, 813, 1075, 1075, 1077, 1078, 1078, 1079, 1080, 1080, 1093, 1094, 1094, 1095, 1098, 1098, 1098, 1101, 1178, 1181, 1181, 1182, 1198, 1199, 1204, 1205, 1206, 1206, 1210, 1211, 1228, 1236, 1239, 1240], "q = (1/2, 0, 0)": [42, 44, 49, 53, 58, 69, 69, 73, 79, 82, 86, 88, 93, 95, 95, 101, 104, 129, 131, 139, 142, 149, 151, 162, 162, 180, 181, 194, 196, 205, 206, 220, 225, 230, 231, 265, 265, 269, 270, 279, 279, 287, 288, 294, 294, 295, 296, 309, 312, 317, 317, 338, 338, 339, 340, 350, 352, 353, 353, 362, 362, 365, 366, 378, 378, 394, 396, 404, 405, 412, 415, 420, 426, 426, 429, 439, 440, 444, 445, 472, 474, 474, 476, 508, 511, 539, 540, 541, 557, 598, 604, 628, 634, 666, 667, 670, 677, 743, 750, 777, 779, 783, 784, 792, 792, 793, 794, 796, 799, 803, 805, 812, 812, 828, 829, 1072, 1072, 1077, 1077, 1078, 1079, 1080, 1082, 1082, 1084, 1086, 1089, 1110, 1110, 1113, 1113, 1167, 1169, 1184, 1192, 1196, 1198, 1199, 1202, 1204, 1205, 1209, 1215, 1222, 1225, 1238, 1247], "q = (0, 0, 1/2)": [44, 47, 50, 54, 55, 68, 68, 73, 77, 82, 89, 91, 97, 97, 98, 104, 109, 132, 134, 144, 148, 151, 153, 163, 164, 182, 182, 191, 191, 207, 207, 220, 221, 226, 227, 262, 263, 267, 267, 283, 283, 287, 287, 288, 288, 293, 294, 304, 309, 318, 320, 337, 340, 342, 342, 349, 352, 352, 353, 363, 364, 367, 370, 377, 378, 395, 395, 404, 405, 411, 413, 420, 424, 430, 433, 440, 442, 442, 446, 471, 472, 472, 476, 511, 511, 537, 539, 550, 563, 592, 597, 633, 639, 663, 668, 669, 673, 746, 750, 776, 776, 782, 784, 791, 794, 794, 796, 798, 800, 801, 805, 810, 811, 823, 828, 1072, 1075, 1077, 1077, 1078, 1078, 1079, 1081, 1083, 1084, 1089, 1091, 1110, 1110, 1113, 1113, 1168, 1169, 1182, 1192, 1194, 1196, 1200, 1201, 1204, 1204, 1209, 1215, 1222, 1224, 1239, 1249], "q = (1/2, 1/2, 1/2)": [51, 56, 58, 60, 61, 62, 65, 66, 68, 81, 91, 96, 97, 97, 98, 106, 110, 111, 113, 167, 169, 172, 173, 175, 176, 177, 181, 198, 199, 200, 201, 205, 210, 212, 217, 243, 244, 245, 245, 268, 270, 272, 274, 303, 303, 305, 306, 328, 331, 336, 339, 344, 344, 347, 347, 355, 356, 361, 361, 366, 368, 370, 371, 374, 377, 378, 380, 400, 404, 405, 409, 416, 422, 423, 425, 428, 429, 433, 434, 483, 487, 490, 491, 510, 511, 511, 515, 561, 569, 571, 571, 680, 682, 684, 687, 703, 705, 707, 708, 780, 780, 783, 784, 788, 790, 790, 792, 795, 795, 795, 798, 803, 807, 809, 812, 1076, 1076, 1076, 1078, 1078, 1078, 1080, 1080, 1094, 1094, 1095, 1096, 1097, 1098, 1099, 1100, 1175, 1177, 1179, 1180, 1202, 1202, 1204, 1208, 1210, 1213, 1216, 1218, 1222, 1230, 1232, 1238]}, "dispersion_cm-1": {"(ζ, 0, 0)": {"ζ = 0": [0, 0, 0, 33, 40, 43, 45, 54, 61, 65, 73, 75, 81, 85, 93, 97, 122, "…", 1211, 1218, 1230, 1232, 1257], "ζ = 1/4*": [29, 34, 35, 46, 54, 57, 62, 63, 66, 72, 76, 82, 82, 89, 94, "…", 1215, 1217, 1230, 1233, 1253], "ζ = 1/2": [42, 44, 49, 53, 58, 69, 69, 73, 79, 82, 86, 88, 93, 95, 95, 101, "…", 1215, 1222, 1225, 1238, 1247]}, "(0, ζ, 0)": {"ζ = 0": [0, 0, 0, 33, 40, 43, 45, 54, 61, 65, 73, 74, 80, 85, 93, 97, 122, "…", 1215, 1223, 1231, 1235, 1257], "ζ = 1/4*": [25, 31, 34, 42, 44, 53, 59, 62, 67, 70, 71, 73, 81, 92, 93, "…", 1217, 1220, 1233, 1237, 1253], "ζ = 1/2": [22, 30, 30, 32, 33, 39, 41, 46, 53, 74, 75, 80, 90, 92, 93, "…", 1213, 1221, 1234, 1244, 1246]}, "(0, 0, ζ)": {"ζ = 0": [0, 0, 0, 33, 40, 43, 45, 54, 61, 65, 73, 74, 80, 85, 93, 97, 122, "…", 1211, 1216, 1232, 1235, 1257], "ζ = 1/4*": [30, 35, 35, 46, 54, 61, 62, 65, 70, 71, 79, 80, 83, 89, 93, "…", 1215, 1216, 1230, 1236, 1253], "ζ = 1/2": [44, 47, 50, 53, 55, 68, 68, 73, 77, 82, 89, 91, 97, 97, 98, "…", 1215, 1222, 1224, 1239, 1249]}}, "density_of_states": {"bin_width_cm-1": 100, "percent_of_modes": [10, 10, 11, 15, 10, 5, 4, 9, 4, 0, 9, 6, 7]}, "mean_frequency_cm-1": 552, "mean_frequency_by_element_cm-1": {"Mg": 75, "Si": 611, "O": 538}, "debye_temperature_of_the_mean_frequency_K": 1059, "widest_gap_cm-1": 227, "branch_groups": [{"branches": 115, "range_cm-1": [0, 844], "kinetic_energy_percent": {"O": 62, "Si": 36}}, {"branches": 16, "range_cm-1": [1071, 1113], "kinetic_energy_percent": {"O": 77, "Si": 23}}, {"branches": 16, "range_cm-1": [1158, 1257], "kinetic_energy_percent": {"O": 80, "Si": 20}}], "zero_point_energy_meV_per_atom": 102.7, "vibrational_free_energy_meV_per_atom": {"50 K": 102, "100 K": 101, "200 K": 93, "298 K": 80, "600 K": 11, "1000 K": -131}, "vibrational_entropy_J_per_K_mol_atoms": {"50 K": 1.6, "100 K": 4.4, "200 K": 10.2, "298 K": 15.4, "600 K": 28.1, "1000 K": 39.4}, "isochoric_heat_capacity_J_per_K_mol_atoms": {"50 K": 2.6, "100 K": 5.8, "200 K": 11.3, "298 K": 15.0, "600 K": 20.8, "1000 K": 23.2}, "isochoric_specific_heat_at_298_K_J_per_g_K": 0.745, "mean_on_site_force_constant_N_per_m": {"Mg": 9, "Si": 792, "O": 419}, "rms_displacement_along_one_axis_at_298_K_Å": null, "rms_displacement_along_one_axis_at_0_K_Å": null, "rms_displacement_by_axis_at_298_K_Å": null}, "ground_state": {"method": "r²SCAN", "program": "dft", "energy_above_hull_meV_per_atom": 87, "magnetic_order": "none"}, "notes_on_the_results": {"notes": ["The optical frequencies at Γ are without the shift of the longitudinal modes, which takes none above the highest.", "The zone's boundary is listed only where a wave doubles the cell. The softest mode there has 66% of its kinetic energy on O and 31% on Si. O moves furthest.", "A mode at Γ or on the zone's boundary is too soft, beside the calculation's noise, to be sure of its frequency or that it's real, so the displacements are unsettled and may be far off, and the sums at 50 to 200 K are less sure than the rest."]}, "run_times": {"this_property": ["r²SCAN single point, 353 runs: from 20 s (49 atoms, 32 k-points) to 2.9 min (98 atoms, 16 k-points) on 16 vCPUs, summing to 4.7 h.", "r²SCAN DFPT permittivity and Born charges with their ground state (49 atoms, 24 k-points, further k-points of its own for the field's response): 60 s on 16 vCPUs (AMD EPYC).", "phonopy, phonon spectrum and thermal properties from given force constants (49 atoms): 16 s on 4 vCPUs (AMD EPYC).", "phonopy, phonon density of states from given force constants (49 atoms): 5 s on 4 vCPUs (AMD EPYC).", "phonopy, phonon dispersion from given force constants (49 atoms): 3 s on 4 vCPUs (AMD EPYC).", "Together these used 75 vCPU-hours."]}}